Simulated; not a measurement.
{"formula": "CsLiPuBr6", "space_group": "P-31c", "property": "refractive index and optical absorption", "method": {"name": "r²SCAN+rVV10 by independent particles, moved to HSE06's gap, without excitons, local fields, phonons or spin–orbit coupling", "program": "dft", "known_error": "We have no test on magnets, and in our tests on 54 other crystals with direct gaps over 1.2 eV, it missed the refractive index measured below the gap by 3% on average."}, "notes": ["Spin–orbit coupling, which is left out, splits a partly filled f shell, and may change the gap and this spectrum markedly.", "The onsets share the error of HSE06's gap. We have no test on such magnets, and in our tests on four magnetic dioxides of actinides HSE06 missed the measured gap by 0.3 eV on average.", "The remaining notes are on the crystal's structure and ground state.", "A partly filled 5f shell has several states in r²SCAN, and a calculation can end in one that is up to 0.1 eV per atom above the lowest, with another gap and another ranking of the magnetic orders.", "r²SCAN puts the filled 5f levels of plutonium too high and the empty ones too low, so the real gap may be much wider than r²SCAN's, as it was by 1.5 to 2 eV in our tests of three dioxides.", "r²SCAN+rVV10 can choose the wrong magnetic order, or give one to a crystal that really has none."], "caution": "Some of these results are doubtful; see the notes after them.", "values": {"refractive_index_at_long_wavelengths": 1.78, "electronic_permittivity": 3.18, "refractive_index_at_589_nm": 1.88, "refractive_index_at_589_nm_by_polarisation": {"across c": 1.91, "along c": 1.83}, "birefringence_at_long_wavelengths": 0.058, "birefringence_at_589_nm": 0.128, "abbe_number": null, "onset_of_direct_absorption_at_1_per_μm_eV": 2.28, "onset_above_band_gap_eV": 0.08, "onset_of_direct_absorption_at_10_per_μm_eV": 2.99, "direct_absorption_at_589_nm_per_μm": 0, "efficiency_of_an_ideal_solar_cell_0.5_μm_thick_by_direct_absorption_percent": 14.0}, "structure": {"cell": {"a": 7.031, "c": 16.252}, "sites": [["Cs", "2b", 0, 0, 0], ["Li", "2c", "1/3", "2/3", 0.25], ["Pu", "2d", "2/3", "1/3", 0.25], ["Br", "12i", -0.0033, 0.3603, 0.6534]], "relaxed_in": "r²SCAN+rVV10", "starting_structure": "a calculated one from the Alexandria database"}, "ground_state": {"method": "r²SCAN+rVV10", "program": "dft", "energy_above_hull_meV_per_atom": 56, "magnetic_order": "ferromagnetic", "kind_of_order_is_decided_in_this_method": false}, "notes_on_the_results": {"notes": ["Every transition is moved up by 1.22 eV, which makes the least direct gap 2.25 eV, as in HSE06. The band gap in HSE06 is 2.21 eV, and without phonons nothing is absorbed between the two.", "The transition across r²SCAN+rVV10's least direct gap, at Γ, is forbidden or nearly so: its Kane energy 2|p|²/m is under 0.01 eV. No transition at that point up to 3.0 eV higher has a mean Kane energy of 1 eV.", "Some polarisation reaches 1 per μm at 2.27 eV, and at 2.66 eV all of them do, a spread of 0.39 eV. By axis, it is first reached at 2.28 eV across c and 2.65 eV along c. In between, the strongest absorption falls back to 1.4 per μm, at 2.46 eV.", "Up to 9 eV, the mean ε₂, smoothed by 0.1 eV, has 5 peaks, of which the lowest in energy and the most prominent are 1.1 at 3.0 eV, 1.9 at 5.0 eV, 2.9 at 6.4 eV and 2.8 at 7.7 eV.", "The mean index rises by 0.0796 from 656 to 486 nm, for an Abbe number of 11.1, which doesn't count, since the crystal absorbs at or near those wavelengths.", "Sunlight (AM1.5G) offers 10.5 mA/cm² above the band gap of 2.21 eV, of which a film 500 nm thick on a mirror, with no reflection at its front, absorbs 8.0. With only the radiative loss of a perfect absorber with that gap, a film's efficiency would be 14.0%. That is as uncertain as the absorption near the edge.", "The shift exceeds the gap that it corrects, so the strength of the absorption near the edge is uncertain. Where that absorption is strong, the index is uncertain too, even at long wavelengths. In a magnet one shift for all transitions is crude, and those within an ion's own shell, which colour many such crystals, are missing. Its magnetic order, with its orbitals, has less symmetry than the given structure, and so adds to any difference between polarisations. Domains, or warmth, would average that part out. With Pu, spin–orbit coupling could lower the edge by anything from almost nothing to about 1.2 eV, and no value from this spectrum is corrected for that. If p, d or f levels of Pu form a band edge, spin–orbit coupling mixes them, which can brighten a weak or forbidden transition, though not one that parity forbids, and can shrink the spread between polarisations. r²SCAN+rVV10 misplaces the f levels of Pu, so the transitions from or to them are unreliable.", "The order of its spins splits polarisations that the given structure makes alike, so the spread of the onsets is unsure, and the birefringence may owe something to that order.", "The remaining notes are on the crystal's structure and ground state.", "The ground state's moments on plutonium are the spins alone, without the orbital moments that spin–orbit coupling brings. The real moments on plutonium, and their order, may be quite different, or they may vanish.", "The magnetic order is undecided, since the lowest states are too close to rank with confidence.", "A distortion to a lower symmetry strains the crystal by up to 1.2% and shifts atoms by up to 0.06 Å, which is averaged out in the structure that is given."]}, "run_times": {"this_property": ["HSE06 single point with band energies, 2 runs (18 atoms, 12 k-points, bands at 4 k-points, spin-polarised): 10 to 13 min each on 32 vCPUs (Intel Xeon).", "PBEsol+U single point, 2 runs (18 atoms, 9 k-points, spin-polarised): 38 s to 3.6 min each on 4 vCPUs (Intel Xeon).", "PBEsol+U search for the lowest filling of the orbitals (18 atoms, 9 k-points, spin-polarised, light settings): 5.5 min on 4 vCPUs (Intel Xeon).", "r²SCAN+rVV10 single point with independent-particle optics, 2 runs (18 atoms, 75 k-points, spin-polarised): 2.9 min (1 k-point for the optics, 56 empty bands) and 23 min (141 empty bands, k·p interpolation between the k-points) on 16 vCPUs (Intel Xeon).", "Together these used 20 vCPU-hours."]}}